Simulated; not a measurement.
{"formula": "Cs3Sb2I9", "space_group": "P-3m1", "property": "an insulator's quasiparticle gap, as photoemission measures it", "method": {"name": "G₀W₀, starting from the crystal as relaxed in r²SCAN+rVV10", "program": "dft", "settings": {"start": "HSE06"}, "as_run": ["G₀W₀ from HSE06, by the DFT code, on the structure that r²SCAN+rVV10 relaxed in the DFT code, with the screening's full dependence on frequency and without spin–orbit coupling or phonons."], "by_quantity": ["band gap, least direct gap: G₀W₀ from HSE06"], "in_general": "One step of many-body perturbation theory corrects a starting functional's band edges for screened exchange and correlation. Excitons, phonons and spin–orbit coupling, which usually lower absorption edges, are left out. Started from r²SCAN it averaged 0.1 eV above 24 simple solids' measured gaps, and started from HSE06 0.3, scattering by 0.2. From r²SCAN, shallow filled d levels left gaps too narrow, by 1.4 eV in CuCl and 0.5 in ZnO, probably partly because our basis is incomplete. The DFT code calculates the quasiparticle levels. Our own scripts extrapolate them in plane waves and k-points, interpolate the corrections onto the crystal's denser bands, and for heavy atoms may estimate spin–orbit coupling from its effect in r²SCAN."}, "notes": ["G₀W₀ from HSE06, by the DFT code, on the structure that r²SCAN+rVV10 relaxed in the DFT code, with the screening's full dependence on frequency and without spin–orbit coupling or phonons."], "caution": "Some of these results are doubtful; see the notes after them.", "structure": {"cell": {"a": 8.39, "c": 10.364}, "sites": [["Cs", "1a", 0, 0, 0], ["Cs", "2d", "1/3", "2/3", 0.3294], ["Sb", "2d", "1/3", "2/3", 0.8105], ["I", "3e", 0.5, 0, 0], ["I", "6i", 0.1656, 0.8344, 0.6614]], "relaxed_in": "r²SCAN+rVV10", "starting_structure": "a measured one from the Crystallography Open Database"}, "values": {"band_gap_by_G₀W₀_from_HSE06_in_eV": 2.49, "least_direct_gap_by_G₀W₀_from_HSE06_in_eV": 2.52, "excess_of_the_least_direct_gap_over_the_band_gap_by_G₀W₀_from_HSE06_in_eV": 0.03}, "notes_on_the_results": {"notes": ["Band gap by G₀W₀: 2.49 eV, indirect, from a point near k = (0.13, 0.07, 0) to Γ. At their nearest, the two edges' k-points lie 0.15 Å⁻¹ apart. The least direct gap is 2.52 eV, at Γ. Here k is in the reciprocal axes of the conventional cell.", "In HSE06, G₀W₀'s two edge states lie 1.84 eV apart. With bare exact exchange in place of HSE06's exchange and correlation they would lie 6.0 eV apart, so screening takes back 3.5 eV. The quasiparticles' weights Z are 0.78 at the top and 0.79 at the bottom.", "Convergence: 9 k-points, with the screening and the empty bands cut off at 100 eV, give an unconverged 2.39 eV. Extrapolating the mesh, from 4 and 9 points, changes that by 0.00 eV. Extrapolating the basis, by runs with harder PAW files and cutoffs of up to 260 eV on a coarser mesh, from r²SCAN, and by a remainder that is fitted to higher cutoffs in small cells, changes it by +0.09 eV. An edge lies between the mesh's points, where the correction is interpolated. The numerical error is about ±0.06 eV, mostly from the basis.", "Spin–orbit coupling narrows r²SCAN's gap by 0.13 eV."], "on_the_method": {"caveats": ["An edge lies between the mesh's points, where the correction is interpolated. The numerical error is about ±0.06 eV, mostly from the basis."], "uncertainty_of_the_calculation": {"band gap": "0.06 eV"}}}, "run_times": {"this_calculation": ["G₀W₀@HSE06 quasiparticle energies with their ground state, 2 runs (14 atoms, 1,540 bands, 100 eV screening cutoff): 71 s (9 k-points) and 78 s (4 k-points) on 16 vCPUs.", "G₀W₀@r²SCAN quasiparticle energies with their ground state, 2 runs (14 atoms, 1 k-point): 21 s (1,540 bands, 100 eV screening cutoff) and 72 s (1,655 bands, 105 eV screening cutoff) on 4 vCPUs (AMD EPYC).", "G₀W₀@r²SCAN quasiparticle energies with their ground state (14 atoms, 1 k-point, 3,152 bands, 165 eV screening cutoff): 61 s on 16 vCPUs (AMD EPYC).", "G₀W₀@r²SCAN quasiparticle energies with their ground state (14 atoms, 1 k-point, 6,126 bands, 260 eV screening cutoff): 66 s on 60 vCPUs (AMD EPYC).", "r²SCAN+rVV10 single point with band energies (14 atoms, 18 k-points, bands at 2 k-points): 11 s on 4 vCPUs (AMD EPYC).", "r²SCAN single point, 2 runs (14 atoms): 10 s (18 k-points) and 1.7 min (100 k-points) on 4 vCPUs.", "r²SCAN single point with band energies (14 atoms, 18 k-points, bands at 35 k-points): 10 s on 16 vCPUs (AMD EPYC).", "r²SCAN single point with band energies, 3 runs (14 atoms, 18 k-points): from 44 s (bands at 3 k-points) to 1.8 min (bands at 23 k-points) on 4 vCPUs (Intel Xeon), summing to 4.1 min.", "r²SCAN+SOC single point with band energies (14 atoms, 18 k-points, with a search for the band edges over many further k-points): 42 s on 16 vCPUs (Intel Xeon).", "Together these used 2.8 vCPU-hours."]}}